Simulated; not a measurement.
{"formula": "KLaPuBr6", "space_group": "P-31c", "property": "band gap", "method": {"name": "HSE06, without phonons or spin–orbit coupling", "program": "dft", "known_error": "We have no test on such magnets, and in our tests on four magnetic dioxides of actinides HSE06 missed the measured gap by 0.3 eV on average."}, "notes": ["The least direct gap is taken within one spin.", "Spin–orbit coupling, which is left out, splits the 5f bands of plutonium, and may change this gap markedly.", "HSE06 with spin–orbit coupling isn't set up here for magnets.", "The remaining notes are on the crystal's structure and ground state.", "A partly filled 5f shell has several states in r²SCAN, and a calculation can end in one that is up to 0.1 eV per atom above the lowest, with another gap and another ranking of the magnetic orders.", "r²SCAN puts the filled 5f levels of plutonium too high and the empty ones too low, so the real gap may be much wider than r²SCAN's, as it was by 1.5 to 2 eV in our tests of three dioxides.", "The ground state's two gaps alone don't show whether spin–orbit coupling has inverted the bands.", "r²SCAN+rVV10 can choose the wrong magnetic order, or give one to a crystal that really has none."], "caution": "The crystal's structure or ground state is in some doubt; see the notes after the results.", "structure": {"cell": {"a": 7.667, "c": 13.433}, "sites": [["K", "2b", 0, 0, 0], ["La", "2c", "1/3", "2/3", 0.25], ["Pu", "2d", "2/3", "1/3", 0.25], ["Br", "12i", 0.0023, 0.3614, 0.1262]], "relaxed_in": "r²SCAN+rVV10", "starting_structure": "a calculated one from the Alexandria database"}, "values": {"band_gap_eV": 1.53, "gap_type": "indirect, but nearly direct", "valence_top_at": "Γ", "conduction_bottom_at": "M", "least_direct_gap_eV": 1.54, "least_direct_gap_at": "M", "band_gap_with_spin_orbit_eV": null}, "ground_state": {"method": "r²SCAN+rVV10", "program": "dft", "energy_above_hull_meV_per_atom": 70, "band_gap_eV": 0.53, "band_gap_with_spin_orbit_eV": 0.31, "magnetic_order": "ferromagnetic", "kind_of_order_is_decided_in_this_method": false}, "notes_on_the_results": {"notes": ["Both edges belong to the majority spin.", "The remaining notes are on the crystal's structure and ground state.", "The ground state's moments on plutonium are the spins alone, without the orbital moments that spin–orbit coupling brings. The real moments on plutonium, and their order, may be quite different, or they may vanish.", "The magnetic order is undecided, since the lowest states are too close to rank with confidence. The spins lie 7.7 Å or more apart and hardly couple, so they would be paramagnetic at all but the lowest temperatures."]}, "run_times": {"this_property": ["HSE06 single point with band energies (18 atoms, 12 k-points, bands at 2 k-points, spin-polarised): 5.5 min on 16 vCPUs (Intel Xeon).", "HSE06 single point with band energies (18 atoms, 12 k-points, bands at 2 k-points, spin-polarised): 3.2 min on 32 vCPUs (Intel Xeon).", "PBEsol+U single point, 2 runs (18 atoms, 2×2×2 k-mesh, spin-polarised): 33 to 38 s each on 4 vCPUs (Intel Xeon).", "PBEsol+U search for the lowest filling of the orbitals (18 atoms, 2×2×2 k-mesh, spin-polarised, light settings): 64 s on 4 vCPUs (Intel Xeon).", "Together these used 3.3 vCPU-hours."]}}